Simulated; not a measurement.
{"formula": "Ca3Ge2As4", "space_group": "P2_1/c", "property": "point defect", "of": {"defect": "N on As's site", "site": ["As", "4e", 0.03, 0.6862, 0.2238]}, "method": {"name": "HSE06 supercell at one k-point, with the atoms held where r²SCAN left them after a search in PBEsol, and corrected for its size", "program": "VASP 6.6.1, with our DFT code for the band gap and the permittivities, and pydefect 0.10.1 for the correction"}, "notes": ["An electron that might trap itself beside it wasn't sought. Only the nearest neighbours are listed, so longer bonds may be left out."], "structure": {"cell": {"a": 7.311, "b": 17.932, "c": 7.271, "beta": 111.66}, "sites": [["Ca", "4e", 0.2176, 0.1833, 0.0127], ["Ca", "4e", 0.2556, 0.0583, 0.5115], ["Ca", "4e", 0.2627, 0.5616, 0.5022], ["Ge", "4e", 0.2096, 0.6271, 0.0311], ["Ge", "4e", 0.3185, 0.7409, 0.9205], ["As", "4e", 0.0027, 0.5595, 0.7453], ["As", "4e", 0.03, 0.6862, 0.2238], ["As", "4e", 0.4857, 0.1954, 0.7684], ["As", "4e", 0.4946, 0.0659, 0.2526]], "relaxed_in": "r²SCAN", "starting_structure": "a measured one from the Crystallography Open Database"}, "values": {"host_band_gap_eV": 1.22, "stable_charges": [0], "transition_levels": []}, "ground_state": {"method": "r²SCAN", "program": "our DFT code", "energy_above_hull_meV_per_atom": 0, "magnetic_order": "none"}, "notes_on_the_results": {"notes": ["Charges from +2 to −2 were calculated, in a supercell of 108 atoms whose images lie 12.1 Å apart. There, at one mean-value k-point, away from Γ, VASP relaxed 20 defect structures with PBEsol, and then, with r²SCAN, the best at each charge that the defect held. A relaxation stops, often at its first step in the second functional, once it is predicted to gain under 4 meV more in the first or 8 meV in the second, and that gain is counted. One that runs out of steps may have up to 50 meV left. The size correction (after Kumagai and Oba) uses a static permittivity of 16.3 to 17.7 by axis. Of three sites it is on the one that is lowest at a charge of 0, by 0.03 and 0.09 eV in PBEsol. Its other charges were started only there, and on another site its levels may differ. Of the four sites that As has, only three were calculated.", "VASP then ran HSE06 on three of the defect's structures and on the perfect cell, with the atoms held. Those are the states that were stable in r²SCAN or might become so, and the hybrid hasn't tested any other charge. The valence-band top is the perfect cell's highest level, moved by r²SCAN's step from its k-point to the true top, and the gap of 1.2 eV is HSE06's by our DFT code.", "The defect is neutral at every Fermi level, with no level found in the gap. No positive state was found to be stable in the gap. No negative state was found to be stable in the gap (though the crossing (0/−2) lies only 0.10 eV inside the conduction band).", "Counting from the valence-band top, the study from r²SCAN's energies, in the same gap, has (0/−2) at 1.20 eV.", "At a charge of 0, it has 2 Ge at 1.93 to 1.97 Å, where As had 2 Ge at 2.44 to 2.48 Å, and lies 0.5 Å off the site.", "The remaining notes are on the crystal's structure and ground state.", "At its size, the gap in r²SCAN is typically 20 to 40% too narrow, by our tests, and can be under half the real one."], "on_the_method": {"known_error": "This sort of defect wasn't checked systematically, but donors' levels deeper than 0.1 eV were 0.3 eV from measured ones on average, and anion vacancies' 0.5 eV."}}, "run_times": {"this_property": ["Our DFT code, r²SCAN single point (36 atoms, 12 k-points): 30 s on 4 vCPUs (AMD EPYC).", "Our DFT code, HSE06 single point with band energies (36 atoms, 10 k-points, bands at 2 k-points): 5.3 min on 32 vCPUs (Intel Xeon).", "Our DFT code, r²SCAN single point with band energies (36 atoms, 24 k-points, bands at 4 k-points): 18 s on 16 vCPUs (AMD EPYC).", "Our DFT code, r²SCAN DFPT Γ-point phonons, permittivity and Born charges with their ground state (36 atoms, 24 k-points, 50-point k-mesh for the density and further k-points of its own for the field's response): 17 min on 16 vCPUs (Intel Xeon).", "pydefect, finite-size charge corrections, 21 runs: 2 to 4 s each on 4 vCPUs (AMD EPYC), summing to 62 s.", "Its runs, timed or not, include those on the perfect crystal, and the semilocal search for the defect's structures."]}}